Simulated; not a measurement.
{"formula": "Na2Zn3Cl8", "space_group": "R-3m", "property": "refractive index and optical absorption", "method": {"name": "r²SCAN by independent particles, moved to HSE06's gap, without excitons, local fields, phonons or spin–orbit coupling", "program": "dft", "known_error": "In our tests on 54 crystals with direct gaps over 1.2 eV, it missed the refractive index measured below the gap by 3% on average, while Abbe numbers were about a quarter too high, and absorption near the edge was often only half the measured."}, "notes": ["The onsets rest on HSE06's gap, which is too narrow in such halides, and leave out excitons, which lower a real edge and so take back part of that error. In our tests on five, that gap lay from 1.5 eV under the measured edge of absorption to 0.3 above it.", "The remaining notes are on the crystal's structure and ground state.", "The gap of a halide in r²SCAN is typically 25 to 35% too narrow, by our tests."], "structure": {"cell": {"a": 7.226, "c": 19.447}, "sites": [["Na", "6c", 0, 0, 0.3406], ["Zn", "9d", 0.5, 0, 0.5], ["Cl", "6c", 0, 0, 0.0964], ["Cl", "18h", 0.1588, 0.8412, 0.2374]], "relaxed_in": "r²SCAN", "starting_structure": "a calculated one from the Open Quantum Materials Database"}, "values": {"refractive_index_at_long_wavelengths": 1.75, "electronic_permittivity": 3.06, "refractive_index_at_589_nm": 1.78, "refractive_index_at_589_nm_by_polarisation": {"across c": 1.78, "along c": 1.76}, "birefringence_at_long_wavelengths": 0.019, "birefringence_at_589_nm": 0.021, "abbe_number": 43, "onset_of_direct_absorption_at_1_per_μm_eV": 5.76, "onset_above_band_gap_eV": 0.25, "onset_of_direct_absorption_at_10_per_μm_eV": 6.4, "direct_absorption_at_589_nm_per_μm": 0, "efficiency_of_an_ideal_solar_cell_0.5_μm_thick_by_direct_absorption_percent": 0.0}, "ground_state": {"method": "r²SCAN", "program": "dft", "energy_above_hull_meV_per_atom": 44, "magnetic_order": "none"}, "notes_on_the_results": {"notes": ["Every transition is moved up by 0.84 eV, which makes the least direct gap 5.55 eV, as in HSE06. The band gap in HSE06 is 5.51 eV, and without phonons nothing is absorbed between the two.", "The transition across r²SCAN's least direct gap, at Γ, is forbidden or nearly so: its Kane energy 2|p|²/m is under 0.01 eV. The first transition at that point whose mean Kane energy is 1 eV or more lies 0.19 eV higher.", "Some polarisation reaches 1 per μm at 5.74 eV, and at 5.98 eV all of them do, a spread of 0.24 eV. By axis, it is first reached at 5.74 eV across c and 5.98 eV along c.", "Up to 13 eV, the mean ε₂, smoothed by 0.1 eV, has peaks of 6.3 at 9.3 eV and 5.6 at 11.4 eV."]}, "run_times": {"this_property": ["HSE06 single point with band energies (13 atoms, 25 k-points, bands at 4 k-points): 28 s on 16 vCPUs (Intel Xeon).", "r²SCAN single point with independent-particle optics (13 atoms, 4×4×4 k-mesh, 110 bands, k·p interpolation between the k-points): 46 s on 4 vCPUs (Intel Xeon).", "r²SCAN single point with independent-particle optics (13 atoms, 4×4×4 k-mesh, 1 k-point for the optics, 32 empty bands): 17 s on 4 vCPUs (Intel Xeon).", "Together these used 12 vCPU-minutes."]}}